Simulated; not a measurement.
{"formula": "La2MgO4", "space_group": "Cmce", "property": "electric field gradients and quadrupole couplings", "method": {"name": "r²SCAN", "program": "dft", "known_error": "In our tests on 74 crystals, 83 quadrupole couplings of various elements lay typically 10% from the measured ones, and within 25% four times in five, though small ones can be far off."}, "notes": ["The gradients are for atoms at rest. Vzz is the tensor's principal value of largest size. A coupling is the size of eQVzz/h, for the isotope's tabulated quadrupole moment Q (Stone, IAEA, INDC(NDS)-0833, 2021). A site's number counts its element's sites in the structure's order.", "The remaining notes are on the crystal's structure and ground state.", "The gap in r²SCAN is typically 20 to 30% too narrow, by our tests."], "structure": {"cell": {"a": 5.51, "b": 12.469, "c": 5.601}, "sites": [["La", "8f", 0, 0.1375, 0.4891], ["Mg", "4a", 0, 0, 0], ["O", "8e", 0.25, 0.4861, 0.25], ["O", "8f", 0, 0.1776, 0.0559]], "relaxed_in": "r²SCAN", "starting_structure": "a calculated one from the Alexandria database"}, "values": {"sites": {"La": {"Vzz_1e21_V_per_m2": -16.2, "asymmetry": 0.24, "Vzz_axis": "at 32° to its shortest bond (to O)", "isotope": "139La", "quadrupole_coupling_size_MHz": 80.8, "highest_NQR_line_MHz": 17.2}, "Mg": {"Vzz_1e21_V_per_m2": 3.28, "asymmetry": 0.1, "isotope": "25Mg", "quadrupole_coupling_size_MHz": 15.8, "highest_NQR_line_MHz": 4.72}, "O1": {"Vzz_1e21_V_per_m2": -2.51, "asymmetry": 0.29, "isotope": "17O", "quadrupole_coupling_size_MHz": 1.55, "highest_NQR_line_MHz": 0.458}, "O2": {"Vzz_1e21_V_per_m2": -2.24, "asymmetry": 0.75, "isotope": "17O", "quadrupole_coupling_size_MHz": 1.38, "highest_NQR_line_MHz": 0.382}}}, "ground_state": {"method": "r²SCAN", "program": "dft", "energy_above_hull_meV_per_atom": 35, "magnetic_order": "none"}, "run_times": {"this_property": ["r²SCAN single point with electric field gradients (14 atoms, 200 k-points): 14 s on 4 vCPUs (Intel Xeon)."]}}